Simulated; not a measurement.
{"formula": "Na3FeSiO4(CO3)", "space_group": "P2_1/m", "property": "orbital make-up of the electronic states", "method": {"name": "r²SCAN+U (U = 2.5 eV on Fe), with Löwdin's projections of the states", "program": "our DFT code", "known_error": "In our tests on eleven compounds of Cr to Ni, VASP's U, which acts on other orbitals than our DFT code's, gave the d states 1 to 9 points more of the valence edge, in one made the lowest empty state another band's, and moved the d states' centre up by up to 0.4 eV and the anion's p down by up to 0.6 in the five where those were compared, while another choice of orbitals often changes a share by 10 to 60% of itself."}, "notes": ["Our DFT code projects the states on free atoms' orbitals, made orthogonal by Löwdin's method, and our own script averages over energy, so counts and shares are approximate.", "A shell's centre is the mean energy of the middle 80% of its filled states, over all its element's atoms, and its marks are the means around their 10% and 90% points. Its count includes its share of the bonds, so a formally empty shell has one too.", "What a shell has below the lowest energy that is counted, as in the 2s bands of N, O and F, is left out, so its count can be short.", "Energies are from the valence-band top, and states are counted down to −12 eV. A shell may have gaps between its marks, so its centre is a mean and needn't be a level. Weight in a distant band can pull a mark far out, and the centre too.", "The U lowers the filled states of the shell that it acts on and raises the empty ones, so these figures depend on its size.", "The shares of the highest filled and the lowest empty state are means over any states that are degenerate with them. Those within 0.3 eV can differ, since a flatter band nearby can outweigh that state.", "The rest of the states lies in shells that aren't named, such as most elements' outer s, or in no orbital, as between the atoms. Most metals' empty p shells aren't projected on, so their neighbours' counts and shares take in part of that weight.", "The remaining notes are on the crystal's structure and ground state.", "In our tests on oxides, the gap in r²SCAN with a U missed measured ones by 0.5 eV on average, and was about as often too wide as too narrow.", "r²SCAN+U can choose the wrong magnetic order, or give one to a crystal that really has none."], "values": {"filled_shells": {"Fe 3d": {"electrons_per_atom": 5.6, "centre_eV": -5.49, "lower_mark_eV": -7.0, "upper_mark_eV": -1.7}, "Si 3p": {"electrons_per_atom": 0.9, "centre_eV": -3.79, "lower_mark_eV": -5.7, "upper_mark_eV": -2.0}, "C 2p": {"electrons_per_atom": 1.4, "centre_eV": -6.12, "lower_mark_eV": -6.8, "upper_mark_eV": -5.5}, "O 2p": {"electrons_per_atom": 5.1, "centre_eV": -2.72, "lower_mark_eV": -6.5, "upper_mark_eV": -0.6}}, "shares_within_0.3_eV_of_the_valence_band_top_percent": {"O 2p": 89, "Fe 3d": 8, "the rest": 2}, "shares_within_0.3_eV_of_the_conduction_band_bottom_percent": {"Fe 3d": 90, "O 2p": 8, "the rest": 2}, "shares_of_the_highest_filled_state_percent": {"O 2p": 85, "Fe 3d": 12, "the rest": 2}, "shares_of_the_lowest_empty_state_percent": {"Fe 3d": 92, "O 2p": 6, "the rest": 2}}, "structure": {"cell": {"a": 5.149, "b": 6.526, "c": 8.92, "beta": 90.38}, "sites": [["Na", "2e", 0.2343, 0.25, 0.0871], ["Na", "4f", 0.2566, 0.5067, 0.7359], ["Fe", "2e", 0.7896, 0.25, 0.6438], ["Si", "2e", 0.2946, 0.25, 0.4187], ["C", "2e", 0.7306, 0.25, 0.9388], ["O", "2e", 0.1443, 0.25, 0.5779], ["O", "2e", 0.5298, 0.25, 0.8515], ["O", "2e", 0.6082, 0.25, 0.4546], ["O", "2e", 0.7055, 0.25, 0.0814], ["O", "2e", 0.9575, 0.25, 0.8785], ["O", "4f", 0.2259, 0.0507, 0.3155]], "relaxed_in": "r²SCAN+U (U = 2.5 eV on Fe)", "starting_structure": "a calculated one from the Materials Project"}, "ground_state": {"method": "r²SCAN+U", "program": "our DFT code", "energy_above_hull_meV_per_atom": 0, "magnetic_order": "antiferromagnetic"}, "run_times": {"this_property": ["Our DFT code, r²SCAN+U single point with density of states (52 atoms, 45 k-points, 385-point k-mesh for the density of states, spin-polarised): 4.1 min on 16 vCPUs (AMD EPYC)."]}}